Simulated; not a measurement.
{"formula": "SrCaAuBi", "space_group": "F-43m", "property": "surface energy and band edges", "of": {"face": "(1 1 1)", "terminations": ["half a plane of Au, with Sr at 1.11 Å beneath it as cut", "half a plane of Au, with Ca at 1.12 Å beneath it as cut"]}, "method": {"name": "r²SCAN+rVV10 on a slab, with HSE06 for the band edges that are marked so", "program": "dft", "known_error": "In our tests on ten faces, ionisation energies were on average 0.4 eV off in HSE06 and 0.8 in r²SCAN, and up to 1.1 and 1.7 too low (MgO), and seven faces' affinities 0.3 and 0.4 eV off on average, and up to 0.9 and 1.2; the surface energy is untested."}, "notes": ["The cut leaves half of one plane on each side, and a face that ends in a whole plane can have very different values.", "The cut breaks 7.7 Ca–Au (3.35 Å), 7.7 Sr–Au (3.35 Å), 3.9 Ca–Bi (3.35 Å) and 3.9 Sr–Bi (3.35 Å) bonds per nm², besides 11.6 Sr–Ca (3.86 Å) contacts, for the two new faces together.", "The slab's two sides differ, so its energy and stress are their means, and any pair of numbers is in the order of the terminations.", "The slab is bare and stoichiometric. A learned potential (PET-OMat) chose its cut and starting positions, from which r²SCAN+rVV10 relaxed it, with its middle held. A reconstruction may have been missed.", "The remaining notes are on the crystal's structure and ground state.", "The ground state's two gaps alone don't show whether spin–orbit coupling has inverted the bands.", "Without spin–orbit coupling, the gap in r²SCAN+rVV10 of a compound of Pb, Bi or Po can be far wider than the real one, as it is in PbTe and Bi₂Te₃.", "With spin–orbit coupling a gap in r²SCAN+rVV10 is usually too narrow, unless the bands are inverted, so it needn't be nearer the real one than the gap without."], "caution": "Some of these results are doubtful; see the notes after them.", "structure": {"cell": {"a": 7.726}, "sites": [["Sr", "4a", 0, 0, 0], ["Ca", "4b", 0.5, 0.5, 0.5], ["Au", "4c", 0.25, 0.25, 0.25], ["Bi", "4d", 0.75, 0.75, 0.75]], "relaxed_in": "r²SCAN+rVV10", "starting_structure": "a calculated one from the Alexandria database", "slab": {"atoms": 40, "thickness_A": 22.3, "surface_cell": {"a": 5.46, "b": 9.46, "gamma": 90.0}}}, "values": {"mean_surface_energy_J_per_m2": 0.65, "ionisation_energy_eV": [2.82, 3.31], "electron_affinity_eV": [2.32, 2.81], "ionisation_energy_hse06_eV": [2.72, 3.2], "electron_affinity_hse06_eV": [2.29, 2.78], "mean_tensile_surface_stress_averaged_over_directions_N_per_m": 0.8, "outer_atoms_move_out_from_slab_middle_A": [{"Au": -0.4}, {"Au": -0.39}]}, "ground_state": {"method": "r²SCAN+rVV10", "program": "dft", "energy_above_hull_meV_per_atom": 54, "magnetic_order": "none"}, "notes_on_the_results": {"notes": ["The values leave out spin–orbit coupling, which takes the crystal's gap from 0.50 to 0.23 eV, and can move both band edges. If it inverts the bands, the real face may have states that cross the gap.", "Another cut of this face, which the learned potential puts about as low or lower, wasn't calculated to the end or failed a check."]}, "run_times": {"this_property": ["The learned potential PET-OMat, first guess at the structure, which DFT may not use (4 atoms): 9 s on 4 vCPUs (AMD EPYC).", "The learned potential PET-OMat, screening and relaxations of candidate slabs, 3 runs (at most 128 atoms): from 33 s (1 face) to 79 s (9 faces) on 16 vCPUs (AMD EPYC), summing to 2.8 min.", "r²SCAN+rVV10 relaxation in a fixed cell, 6 runs (cell with vacuum): from 18 s (24 atoms, 15 k-points, 4 steps) to 2.2 min (80 atoms, 6 k-points, 5 steps) on 16 vCPUs (AMD EPYC), summing to 5.2 min.", "r²SCAN+rVV10 single point, 13 runs: from 8 s (20 atoms, 36 k-points, cell with vacuum) to 3.1 min (80 atoms, 9 k-points, cell with vacuum) on 16 vCPUs (AMD EPYC), summing to 9.8 min.", "r²SCAN+rVV10 single point, 7 runs: from 11 s (4 atoms, 288 k-points) to 35 s (4 atoms, 1,500 k-points) on 4 vCPUs (AMD EPYC), summing to 2.5 min.", "r²SCAN+rVV10 single point with band energies, 3 runs (cell with vacuum): from 85 s (32 atoms, 24 k-points, bands at 22 k-points) to 5.4 min (80 atoms, 9 k-points, bands at 14 k-points) on 16 vCPUs, summing to 8.4 min.", "r²SCAN+rVV10 single point with band energies, 2 runs (4 atoms, bands at 1 k-point): 5 s (5×5×5 k-mesh) and 5 s (6×6×6 k-mesh) on 4 vCPUs (AMD EPYC).", "HSE06 single point with band energies (4 atoms, 5×5×5 k-mesh, bands at 3 k-points): 21 s on 16 vCPUs (AMD EPYC).", "HSE06 single point, 3 runs (cell with vacuum): from 54 s (24 atoms, 6 k-points) to 3.2 min (56 atoms, 4 k-points) on 16 vCPUs (AMD EPYC), summing to 5.0 min.", "Together these used 8.6 vCPU-hours.", "These runs were for 5 cuts of its faces together."]}}